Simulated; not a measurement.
{"formula": "LaP", "space_group": "Fm-3m", "property": "relaxed structure and ground state", "method": {"name": "PBE", "program": "dft", "in_general": "The crystal is relaxed with density functional theory in a plane-wave PAW code, using PBE, a GGA functional, with spin. DFT starts from a learned potential's guess (PET-MAD or PET-OMat) where that lies near the starting structure, and from the starting structure too where the guess goes far. A few collinear magnetic orders are tried wherever a moment survives, and the relaxation keeps the starting symmetry unless such an order lowers it. All this is at 0 K, for perfectly ordered crystals, without zero-point energy, spin–orbit coupling, a Hubbard U or long-range dispersion forces."}, "values": {"volume_Å3_per_atom": 27.72, "density_g_per_cm3": 5.09, "formation_energy_eV_per_atom": -1.595, "band_gap_eV": 0.0, "magnetic_order": "none"}, "structure": {"cell": {"a": 6.053}, "sites": [["La", "4a", 0, 0, 0], ["P", "4b", 0.5, 0.5, 0.5]], "relaxed_in": "PBE", "starting_structure": "a measured one from the Crystallography Open Database", "before_relaxation": {"space_group": "Fm-3m", "cell": {"a": 6.025}, "sites": [["La", "4a", 0, 0, 0], ["P", "4b", 0.5, 0.5, 0.5]]}}, "measured": ["Measured at an unlisted temperature: a = 6.025 Å (Meng and Ren, Journal of Solid State Chemistry 95, 346, 1991; COD 1538844). The relaxed volume is 1.4% larger."], "notes_on_the_results": {"notes": ["Relaxed LaP: space group Fm-3m, 2 atoms in the primitive cell, 27.72 Å³ per atom, 5.09 g/cm³", "Neighbours: La has 6 P at 3.03 Å [LaP₆ octahedron]. P has 6 La at 3.03 Å.", "Formation energy: −1.595 eV per atom, from double hcp La (space group P6_3/mmc) and black P (space group Cmce; measured enthalpies usually start from red P or else from white P, which lies higher).", "Magnetism: no moments. No lower state came from starting with parallel spins.", "Band gap (PBE): none, as the valence and conduction bands overlap, by at least 0.13 eV. The density of states at the Fermi level, averaged over about 0.1 eV, is 0.05 per eV per atom."]}, "run_times": {"this_calculation": ["PBE single point, 4 runs (2 atoms): from 1 s (6×6×6 k-mesh, spin-polarised) to 2 s (1,024 k-points, spin-polarised, light settings) on 4 vCPUs (AMD EPYC), summing to 5 s.", "PBE relaxation, 2 runs (2 atoms, 4 steps): 4 s (12×12×12 k-mesh) and 6 s (16×16×16 k-mesh) on 4 vCPUs (AMD EPYC).", "PBE single point with band energies, 3 runs (2 atoms, 9×9×9 k-mesh): from 1 s (bands at 132 k-points) to 3 s (bands at 413 k-points) on 4 vCPUs (AMD EPYC), summing to 5 s.", "Together these used 80 vCPU-seconds."]}}